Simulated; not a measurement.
{"formula": "Ag6Zn5", "space_group": "C2/m", "property": "Bader charges", "method": {"name": "r²SCAN, with Bader's analysis of the density", "program": "our DFT code", "known_error": "In our tests on over 100 crystals, our DFT code's and VASP's mean charges of an element differed by 0.01 e in the median, and by about 0.3 e at most, in perchlorates, where our DFT code's match a calculation with all the electrons."}, "notes": ["Sites are numbered by element in the order of the structure's list, and are given only where an element's atoms differ by 0.05 e or more.", "A Bader charge is not an oxidation state: in a salt it's usually smaller, and in an alloy it also counts how the atoms share the space.", "Our own script averages the atoms' charges, and gives any maximum of the density on a bond between two like atoms of a non-metal or metalloid to those atoms.", "Electrons between the atoms, as in an electride, count as an atom's unless the density has a maximum there."], "structure": {"cell": {"a": 8.077, "b": 10.376, "c": 4.701, "beta": 115.19}, "sites": [["Ag", "4i", 0.309, 0, 0.8719], ["Ag", "8j", 0.1913, 0.3538, 0.6346], ["Zn", "2a", 0, 0, 0], ["Zn", "4g", 0, 0.2726, 0], ["Zn", "4h", 0, 0.1299, 0.5]], "relaxed_in": "r²SCAN", "starting_structure": "a calculated one from the Alexandria database"}, "values": {"mean_charges_e": {"Ag": -0.17, "Zn": 0.2}, "charges_of_unlike_sites_e": {"Zn1": 0.14, "Zn2": 0.24, "Zn3": 0.19}, "mean_basin_volumes_Å3": {"Ag": 18.1, "Zn": 13.9}}, "ground_state": {"method": "r²SCAN", "program": "our DFT code", "energy_above_hull_meV_per_atom": 56, "magnetic_order": "none"}, "run_times": {"this_property": ["Our DFT code, r²SCAN single point with Bader charges (11 atoms, 528 k-points): 17 s on 16 vCPUs (Intel Xeon)."]}}